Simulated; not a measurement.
{"formula": "Ni3Rh2", "space_group": "Immm", "property": "plasma frequency and Fermi velocity", "method": {"name": "r²SCAN", "program": "The DFT code and BoltzTraP2 26.3.1", "known_error": "In our tests on 28 metals, its plasma frequencies missed the measured ones by 13% in the median and were mostly too high, most of all in the magnets Fe and FeSn, at 1.7 and 2.6 times the measured."}, "notes": ["BoltzTraP2 interpolated the bands from 1449 irreducible k-points. The sums over the Fermi surface are at 300 K, without spin–orbit coupling. The plasma frequency is Drude's, unscreened. All electrons are taken to have one mean free path λ, which isn't calculated. Correlations that make electrons heavier are left out.", "These are the figures of the magnetic order that is given, and can change much with that order.", "The remaining notes are on the crystal's structure and ground state.", "r²SCAN can give a metal moments that are too large, or that the real one lacks, and can choose the wrong order."], "caution": "The crystal's structure or ground state is in some doubt; see the notes after the results.", "values": {"plasma_frequency_eV": 6.03, "rms_fermi_velocity_1e5_m_per_s": 4.22, "resistivity_times_mean_free_path_1e-16_ohm_m2": 6.75, "lowest_plasma_frequency_eV": 4.97, "highest_plasma_frequency_eV": 6.97, "resistivity_times_mean_free_path_along_best_axis_1e-16_ohm_m2": 5.15, "resistivity_times_mean_free_path_along_worst_axis_1e-16_ohm_m2": 9.31, "spin_polarisation_of_current_percent": 14}, "structure": {"cell": {"a": 2.602, "b": 3.61, "c": 12.872}, "sites": [["Ni", "2a", 0, 0, 0], ["Ni", "4i", 0, 0, 0.2006], ["Rh", "4i", 0, 0, 0.3968]], "relaxed_in": "r²SCAN", "starting_structure": "a calculated one from the Alexandria database"}, "ground_state": {"method": "r²SCAN", "program": "dft", "energy_above_hull_meV_per_atom": 18, "magnetic_order": "ferromagnetic"}, "notes_on_the_results": {"notes": ["The plasma frequency is 6.97 eV along a, 5.99 along b and 4.97 along c, with a root mean square of 6.03.", "The resistivity times λ is 5.15 × 10⁻¹⁶ Ω m² along a, 7.02 along b and 9.31 along c, with a harmonic mean of 6.75.", "The mean plasma frequency is 4.55 eV for the majority spin and 3.96 eV for the minority spin, which add in squares. In these sums the two spins have 0.18 and 0.77 states per eV and atom, with root-mean-square velocities of 7.31 and 3.08 × 10⁵ m/s. With one relaxation time, the current's spin polarisation is 14%, in favour of the majority spin.", "The remaining notes are on the crystal's structure and ground state.", "The ground state leaves out spin–orbit coupling, which is strong on Rh, and can change or remove the moments, and with them the order and any gap."]}, "run_times": {"this_property": ["r²SCAN single point with band energies, 7 runs (5 atoms, 1,620 k-points, spin-polarised): from 14 s (bands at 483 k-points) to 18 s (bands at 320 k-points) on 16 vCPUs (AMD EPYC), summing to 1.9 min.", "BoltzTraP2, band interpolation and Boltzmann transport, 3 runs (5 atoms): from 35 s (17 bands, 229 irreducible k-points) to 46 s (19 bands, 1,449 irreducible k-points) on 4 vCPUs (AMD EPYC), summing to 2.0 min.", "Together these used 38 vCPU-minutes."]}}